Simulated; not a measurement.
{"formula": "Ti7Nb3Ga3Sb3", "space_group": "P-62m", "property": "Bader charges", "method": {"name": "r²SCAN, with Bader's analysis of the density", "program": "our DFT code", "known_error": "In our tests on over 100 crystals, our DFT code's and VASP's mean charges of an element differed by 0.01 e in the median, and by about 0.3 e at most, in perchlorates, where our DFT code's match a calculation with all the electrons."}, "notes": ["A Bader charge is not an oxidation state: in a salt it's usually smaller, and in an alloy it also counts how the atoms share the space.", "Our own script averages the atoms' charges, and gives any maximum of the density on a bond between two like atoms of a non-metal or metalloid to those atoms.", "Electrons between the atoms, as in an electride, count as an atom's unless the density has a maximum there.", "The values leave out spin–orbit coupling.", "The remaining notes are on the crystal's structure and ground state.", "r²SCAN can give a metal moments that are too large, or that the real one lacks, and can choose the wrong order."], "caution": "The crystal's structure or ground state is in some doubt; see the notes after the results.", "structure": {"cell": {"a": 7.847, "c": 5.287}, "sites": [["Ti", "3f", 0.217, 0, 0], ["Ti", "4h", "1/3", "2/3", 0.2619], ["Nb", "3g", 0.7451, 0, 0.5], ["Ga", "3g", 0.3873, 0, 0.5], ["Sb", "3f", 0.5937, 0, 0]], "relaxed_in": "r²SCAN", "starting_structure": "a calculated one, made by putting other elements into a structure from the Materials Project or the Crystallography Open Database and relaxing it with the learned potential PET-OMat"}, "values": {"mean_charges_e": {"Ti": 1.01, "Nb": 0.51, "Ga": -1.27, "Sb": -1.6}, "mean_basin_volumes_Å3": {"Ti": 12.2, "Nb": 19.0, "Ga": 20.1, "Sb": 26.4}}, "ground_state": {"method": "r²SCAN", "program": "our DFT code", "energy_above_hull_meV_per_atom": 77, "magnetic_order": "antiferromagnetic", "kind_of_order_is_decided_in_this_method": false}, "notes_on_the_results": {"notes": ["The remaining notes are on the crystal's structure and ground state.", "The magnetic order is undecided, since the lowest states are too close to rank with confidence."]}, "run_times": {"this_property": ["Our DFT code, r²SCAN single point with Bader charges (32 atoms, 245 k-points, spin-polarised): 2.0 min on 16 vCPUs (AMD EPYC)."]}}